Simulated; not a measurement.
{"formula": "LiGaOS", "space_group": "Pmc2_1", "property": "refractive index and optical absorption", "method": {"name": "r²SCAN by independent particles, moved to HSE06's gap, without excitons, local fields, phonons or spin–orbit coupling", "program": "dft", "known_error": "In our tests on 54 crystals with direct gaps over 1.2 eV, it missed the refractive index measured below the gap by 3% on average, while Abbe numbers were about a quarter too high, and absorption near the edge was often only half the measured."}, "notes": ["The remaining notes are on the crystal's structure and ground state.", "The gap in r²SCAN is typically 20 to 30% too narrow, by our tests."], "values": {"refractive_index_at_long_wavelengths": 1.97, "electronic_permittivity": 3.89, "refractive_index_at_589_nm": 2.02, "refractive_index_at_589_nm_by_polarisation": {"along a": 2.11, "along b": 1.99, "along c": 1.96}, "birefringence_at_long_wavelengths": 0.126, "birefringence_at_589_nm": 0.145, "abbe_number": 28, "onset_of_direct_absorption_at_1_per_μm_eV": 4.66, "onset_above_band_gap_eV": 0.3, "onset_of_direct_absorption_at_10_per_μm_eV": 5.21, "direct_absorption_at_589_nm_per_μm": 0, "efficiency_of_an_ideal_solar_cell_0.5_μm_thick_by_direct_absorption_percent": 0.0}, "structure": {"cell": {"a": 3.562, "b": 6.445, "c": 5.403}, "sites": [["Li", "2a", 0, 0.22, 0], ["Ga", "2b", 0.5, 0.3704, 0.4149], ["O", "2b", 0.5, 0.372, 0.069], ["S", "2a", 0, 0.1844, 0.5408]], "relaxed_in": "r²SCAN", "starting_structure": "a calculated one from the Open Quantum Materials Database"}, "ground_state": {"method": "r²SCAN", "program": "dft", "energy_above_hull_meV_per_atom": 39, "magnetic_order": "none"}, "notes_on_the_results": {"notes": ["Every transition is moved up by 0.70 eV, which makes the least direct gap 4.64 eV, as in HSE06. The band gap in HSE06 is 4.37 eV, and without phonons nothing is absorbed between the two.", "The transition across r²SCAN's least direct gap, at Γ, is allowed: its Kane energy 2|p|²/m is 6.91 eV, as a mean over polarisations (13 along a, 0.00 along b and 8.1 along c). That is summed over the 2 transitions within about 0.03 eV of the lowest.", "Some polarisation reaches 1 per μm at 4.65 eV, and at 4.82 eV all of them do, a spread of 0.17 eV. By axis, it is first reached at 4.66 eV along a, 4.82 eV along b and 4.65 eV along c.", "Up to 12 eV, the mean ε₂, smoothed by 0.1 eV, has peaks of 5.7 at 7.7 eV, 6.1 at 9.0 eV and 6.2 at 10.0 eV.", "The onsets share the error of HSE06's gap. In our tests on crystals other than halides to which it gave 4 to 6 eV, HSE06 missed 14 measured band gaps by 0.4 eV on average, nearly always too narrow, and 28 edges of absorption by as much, either way."]}, "run_times": {"this_property": ["HSE06 single point with band energies (8 atoms, 54 k-points, bands at 8 k-points): 11 s on 16 vCPUs (Intel Xeon).", "r²SCAN single point with independent-particle optics (8 atoms, 144 k-points, 72-point k-mesh for the optics, 55 bands, k·p interpolation between the k-points): 36 s on 4 vCPUs (Intel Xeon).", "r²SCAN single point with independent-particle optics (8 atoms, 144 k-points, 1 k-point for the optics, 16 empty bands): 8 s on 4 vCPUs (AMD EPYC).", "Together these used 5.9 vCPU-minutes."]}}